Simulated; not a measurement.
{"formula": "CsAlSi3O8", "space_group": "P-1", "property": "refractive index and optical absorption", "method": {"name": "r²SCAN by independent particles, moved to HSE06's gap, without excitons, local fields, phonons or spin–orbit coupling", "program": "dft", "known_error": "In our tests on 54 crystals with direct gaps over 1.2 eV, it missed the refractive index measured below the gap by 3% on average, while Abbe numbers were about a quarter too high, and absorption near the edge was often only half the measured."}, "notes": ["The onsets share the error of HSE06's gap. In our tests on 19 crystals other than halides to which it gave over 6 eV, HSE06 missed the measured gap, mostly an edge of absorption, by 0.65 eV on average, and was usually too narrow.", "The remaining notes are on the crystal's structure and ground state.", "The gap in r²SCAN is typically 20 to 30% too narrow, by our tests."], "structure": {"cell": {"a": 7.319, "b": 7.81, "c": 8.038, "alpha": 109.15, "beta": 105.25, "gamma": 104.8}, "sites": [["Cs", "2i", 0.1609, 0.3053, 0.3015], ["Al", "2i", 0.2161, 0.8125, 0.2078], ["Si", "2i", 0.2319, 0.206, 0.8218], ["Si", "2i", 0.3385, 0.6126, 0.8609], ["Si", "2i", 0.3485, 0.8545, 0.6182], ["O", "2i", 0.0182, 0.1578, 0.8471], ["O", "2i", 0.2186, 0.6512, -0.0006], ["O", "2i", 0.236, 0.0093, 0.6734], ["O", "2i", 0.2598, 0.7368, 0.3909], ["O", "2i", 0.2767, 0.3767, 0.7452], ["O", "2i", 0.2764, 0.6897, 0.6975], ["O", "2i", 0.4085, 0.0396, 0.2859], ["O", "2i", 0.4142, 0.2855, 0.0288]], "relaxed_in": "r²SCAN", "starting_structure": "a guess, made by putting other elements into another crystal's structure, and relaxing or resizing it with learned potentials"}, "values": {"refractive_index_at_long_wavelengths": 1.54, "electronic_permittivity": 2.37, "refractive_index_at_589_nm": 1.55, "birefringence_at_long_wavelengths": 0.006, "birefringence_at_589_nm": 0.006, "abbe_number": 82, "onset_of_direct_absorption_at_1_per_μm_eV": 7.83, "onset_above_band_gap_eV": 0.97, "onset_of_direct_absorption_at_10_per_μm_eV": 8.81, "direct_absorption_at_589_nm_per_μm": 0, "efficiency_of_an_ideal_solar_cell_0.5_μm_thick_by_direct_absorption_percent": 0.0}, "ground_state": {"method": "r²SCAN", "program": "dft", "energy_above_hull_meV_per_atom": 1, "magnetic_order": "none"}, "notes_on_the_results": {"notes": ["Every transition is moved up by 1.12 eV, which makes the least direct gap 6.93 eV, as in HSE06. The band gap in HSE06 is 6.86 eV, and without phonons nothing is absorbed between the two.", "The transition across r²SCAN's least direct gap, at Γ, is forbidden or nearly so: its Kane energy 2|p|²/m is under 0.01 eV. The first transition at that point whose mean Kane energy is 1 eV or more lies 1.25 eV higher.", "Direct absorption that is under 1 per μm, but can still matter in a thick piece, begins at the least direct gap of 6.93 eV.", "Some polarisation reaches 1 per μm at 7.53 eV, and at 8.16 eV all of them do, a spread of 0.63 eV. The first polarisation lies at 7° from b and the last at 18° from a, 84° apart.", "Up to 14 eV, the mean ε₂, smoothed by 0.1 eV, has a peak of 2.2 at 11.6 eV."]}, "run_times": {"this_property": ["HSE06 single point with band energies (26 atoms, 18 k-points, bands at 7 k-points): 19 s on 16 vCPUs (AMD EPYC).", "r²SCAN single point with independent-particle optics (26 atoms, 48 k-points, 159 bands, k·p interpolation between the k-points): 31 s on 16 vCPUs (AMD EPYC).", "r²SCAN single point with independent-particle optics (26 atoms, 48 k-points, 1 k-point for the optics, 56 empty bands): 16 s on 16 vCPUs (Intel Xeon).", "Together these used 18 vCPU-minutes."]}}